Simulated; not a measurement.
{"material": "amorphous Zr₀.₇Nb₀.₃O₁.₃₁N₀.₅₆ on 4H-SiC", "family": "amorphous insulators on GaN and silicon carbide", "design": {"channel": "4H-SiC", "host": "Zr", "guest": "Nb", "share": 0.3, "nitrogen": 0.3}, "what": "one periodic stack of amorphous Zr₀.₇Nb₀.₃O₁.₃₁N₀.₅₆ and 4H-SiC(0001), with two interfaces", "formula": "Nb10Zr24C120H24N22O52Si120", "method": "Quenched from the melt with the learned potential PET-MAD, and partly relaxed in r²SCAN with the channel's inner planes held. The barriers use this stack's line-up, HSE06 edges for the channel, and dielectric-dependent PBE0 edges for the vibrating glass. The channel is two mirrored halves, whose backs are capped with hydrogen and face each other across a gap.", "check_against_measurements": {"summary": "Barriers for holes were compared with 18 photoemission values from three groups, mostly of simple oxides on GaN. A change of insulator within one group's values was 0.63 eV off, against 1.03 eV for predicting no change, but among the metal oxides alone it was hardly better than predicting no change. Barriers for electrons failed the same check (1.6 eV off, no better than no change), and oxynitrides, the interface's own dipole and the other properties are unchecked.", "properties": {"barrier for holes": {"bar": "missed, with an error in a change of 0.63 eV, where 0.5 was allowed and predicting no change gives 1.03", "least_change_taken_as_resolved": "0.65 eV"}}, "failed": {"barrier for electrons": "an error in a change of 1.63 eV, against a bar of 0.50 and 1.60 for predicting no change"}}, "known_limit": "Against 12 measured cases on GaN and SiC, ten of this method's conduction edges were within about 0.8 eV, as often high as low. MgO's was about 3 eV too low, and that of an oxide of Al and Ti 1.5 eV too high. So a change in the barrier for electrons between insulators was no better than predicting none.", "caveats": ["By our own rule, a cell is partly crystallised if its cations' strongest Bragg peak is over half a perfect crystal's. Glassy ones have 0.15 to 0.4 of it, and some lie between.", "The hybrid's gaps of these glasses can miss those of real films by about 2 eV either way. Silica's is 9.9 eV against a measured 8.9 (Afanas'ev and Stesmans, 2000), and MgO's barriers on GaN are 2.3 eV for holes and 0.1 for electrons, against a measured 1.2 and 2.8 (Supardan and colleagues, 2019)."], "quench_ps": 13.8, "partly_crystallised": false, "strongest_bragg_peak_of_the_cations": 0.264, "barriers_ev": {"electrons": -0.686, "holes": 0.968}, "r2scan_gap_at_one_k_point_ev": 1.801, "largest_force_left_ev_angstrom": 0.07, "structure_from_learned_potential": {"lattice_angstrom": [[9.228, 5.328, 0.0], [-9.228, 5.328, 0.0], [0.0, 0.0, 43.742]], "sites_fractional": [["Si", 0.0016, 0.5078, 0.628], ["Si", 0.1677, 0.841, 0.6262], ["Si", 0.0038, 0.0074, 0.6265], ["Si", 0.1667, 0.3392, 0.6268], ["Si", 0.3325, 0.6715, 0.6254], ["Si", 0.3361, 0.1778, 0.6241], ["Si", 0.5003, 0.5057, 0.6252], ["Si", 0.6662, 0.8403, 0.6274], ["Si", 0.4978, 0.0056, 0.6257], ["Si", 0.6657, 0.3406, 0.6296], ["Si", 0.834, 0.6731, 0.6283], ["Si", 0.834, 0.1742, 0.629], ["C", 0.1667, 0.6729, 0.6125], ["C", 0.3323, 0.0068, 0.6116], ["C", 0.1678, 0.174, 0.6114], ["C", 0.3334, 0.5049, 0.6119], ["C", 0.4996, 0.838, 0.6119], ["C", 0.504, 0.3413, 0.6116], ["C", 0.6679, 0.673, 0.6129], ["C", 0.8342, 0.0064, 0.6131], ["C", 0.667, 0.174, 0.6135], ["C", 0.8332, 0.505, 0.6138], ["C", 0.9999, 0.8372, 0.6124], ["C", 0.0, 0.3399, 0.6131], ["Si", 0.1661, 0.6673, 0.569], ["Si", 0.3329, 0.0009, 0.5686], ["Si", 0.1664, 0.1679, 0.5687], ["Si", 0.3331, 0.5005, 0.5688], ["Si", 0.5003, 0.8341, 0.5689], ["Si", 0.5015, 0.3348, 0.5687], ["Si", 0.6674, 0.668, 0.5693], ["Si", 0.8332, 0.0013, 0.5696], ["Si", 0.6673, 0.1687, 0.5698], ["Si", 0.833, 0.5004, 0.5699], ["Si", 0.9995, 0.8334, 0.5692], ["Si", 0.9994, 0.3342, 0.5696], ["C", 0.1667, 0.5, 0.5547], ["C", 0.3333, 0.8333, 0.5547], ["C", 0.1667, 1.0, 0.5547], ["C", 0.3333, 0.3333, 0.5547], ["C", 0.5, 0.6667, 0.5547], ["C", 0.5, 0.1667, 0.5547], ["C", 0.6667, 0.5, 0.5547], ["C", 0.8333, 0.8333, 0.5547], ["C", 0.6667, 1.0, 0.5547], ["C", 0.8333, 0.3333, 0.5547], ["C", 0.0, 0.6667, 0.5547], ["C", 0.0, 0.1667, 0.5547], ["Si", 0.1667, 0.5, 0.5114], ["Si", 0.3333, 0.8333, 0.5114], ["Si", 0.1667, 1.0, 0.5114], ["Si", 0.3333, 0.3333, 0.5114], ["Si", 0.5, 0.6667, 0.5114], ["Si", 0.5, 0.1667, 0.5114], ["Si", 0.6667, 0.5, 0.5114], ["Si", 0.8333, 0.8333, 0.5114], ["Si", 0.6667, 1.0, 0.5114], ["Si", 0.8333, 0.3333, 0.5114], ["Si", 0.0, 0.6667, 0.5114], ["Si", 0.0, 0.1667, 0.5114], ["C", 0.1667, 0.6667, 0.497], ["C", 0.3333, 0.0, 0.497], ["C", 0.1667, 0.1667, 0.497], ["C", 0.3333, 0.5, 0.497], ["C", 0.5, 0.8333, 0.497], ["C", 0.5, 0.3333, 0.497], ["C", 0.6667, 0.6667, 0.497], ["C", 0.8333, 0.0, 0.497], ["C", 0.6667, 0.1667, 0.497], ["C", 0.8333, 0.5, 0.497], ["C", 0.0, 0.8333, 0.497], ["C", 0.0, 0.3333, 0.497], ["Si", 0.1667, 0.6667, 0.4538], ["Si", 0.3333, 0.0, 0.4538], ["Si", 0.1667, 0.1667, 0.4538], ["Si", 0.3333, 0.5, 0.4538], ["Si", 0.5, 0.8333, 0.4538], ["Si", 0.5, 0.3333, 0.4538], ["Si", 0.6667, 0.6667, 0.4538], ["Si", 0.8333, 0.0, 0.4538], ["Si", 0.6667, 0.1667, 0.4538], ["Si", 0.8333, 0.5, 0.4538], ["Si", 0.0, 0.8333, 0.4538], ["Si", 0.0, 0.3333, 0.4538], ["C", 1.0, 0.5, 0.4395], ["C", 0.1667, 0.8333, 0.4395], ["C", 0.0, 0.0, 0.4395], ["C", 0.1667, 0.3333, 0.4395], ["C", 0.3333, 0.6667, 0.4395], ["C", 0.3333, 0.1667, 0.4395], ["C", 0.5, 0.5, 0.4395], ["C", 0.6667, 0.8333, 0.4395], ["C", 0.5, 1.0, 0.4395], ["C", 0.6667, 0.3333, 0.4395], ["C", 0.8333, 0.6667, 0.4395], ["C", 0.8333, 0.1667, 0.4395], ["Si", 1.0, 0.5, 0.3963], ["Si", 0.1667, 0.8333, 0.3963], ["Si", 0.0, 0.0, 0.3963], ["Si", 0.1667, 0.3333, 0.3963], ["Si", 0.3333, 0.6667, 0.3963], ["Si", 0.3333, 0.1667, 0.3963], ["Si", 0.5, 0.5, 0.3963], ["Si", 0.6667, 0.8333, 0.3963], ["Si", 0.5, 1.0, 0.3963], ["Si", 0.6667, 0.3333, 0.3963], ["Si", 0.8333, 0.6667, 0.3963], ["Si", 0.8333, 0.1667, 0.3963], ["C", 0.1667, 0.6667, 0.3818], ["C", 0.3333, 0.0, 0.3818], ["C", 0.1667, 0.1667, 0.3818], ["C", 0.3333, 0.5, 0.3818], ["C", 0.5, 0.8333, 0.3818], ["C", 0.5, 0.3333, 0.3818], ["C", 0.6667, 0.6667, 0.3818], ["C", 0.8333, 0.0, 0.3818], ["C", 0.6667, 0.1667, 0.3818], ["C", 0.8333, 0.5, 0.3818], ["C", 0.0, 0.8333, 0.3818], ["C", 0.0, 0.3333, 0.3818], ["H", 0.1667, 0.6667, 0.3574], ["H", 0.3333, 0.0, 0.3574], ["H", 0.1667, 0.1667, 0.3574], ["H", 0.3333, 0.5, 0.3574], ["H", 0.5, 0.8333, 0.3574], ["H", 0.5, 0.3333, 0.3574], ["H", 0.6667, 0.6667, 0.3574], ["H", 0.8333, 0.0, 0.3574], ["H", 0.6667, 0.1667, 0.3574], ["H", 0.8333, 0.5, 0.3574], ["H", 0.0, 0.8333, 0.3574], ["H", 0.0, 0.3333, 0.3574], ["Si", 0.9988, 0.4962, 1.0], ["Si", 0.1656, 0.8275, 0.9978], ["Si", 0.0001, 0.9951, 0.0003], ["Si", 0.1653, 0.3281, 0.9998], ["Si", 0.3316, 0.6639, 0.9999], ["Si", 0.332, 0.1614, 0.9994], ["Si", 0.4993, 0.4991, 0.0], ["Si", 0.667, 0.8294, 0.0006], ["Si", 0.5004, 0.9935, 0.9992], ["Si", 0.6647, 0.3294, 0.9999], ["Si", 0.8324, 0.6626, 0.0007], ["Si", 0.8355, 0.164, 0.9986], ["C", 0.1659, 0.6638, 0.0142], ["C", 0.3329, 0.9951, 0.0129], ["C", 0.1671, 0.1631, 0.0143], ["C", 0.3314, 0.497, 0.0137], ["C", 0.4989, 0.8289, 0.0145], ["C", 0.4975, 0.3298, 0.014], ["C", 0.6666, 0.6636, 0.015], ["C", 0.8337, 0.9974, 0.0142], ["C", 0.6663, 0.1626, 0.0135], ["C", 0.8322, 0.4958, 0.0145], ["C", 0.0007, 0.8291, 0.0137], ["C", 0.0002, 0.3304, 0.014], ["Si", 0.1666, 0.6665, 0.0573], ["Si", 0.3332, 0.999, 0.0569], ["Si", 0.1669, 0.1663, 0.0575], ["Si", 0.3328, 0.4996, 0.0573], ["Si", 0.4996, 0.8328, 0.0575], ["Si", 0.4994, 0.3326, 0.0573], ["Si", 0.6667, 0.6662, 0.0578], ["Si", 0.8334, 0.9998, 0.0573], ["Si", 0.6666, 0.1659, 0.057], ["Si", 0.8331, 0.4992, 0.0575], ["Si", 0.0003, 0.8325, 0.0572], ["Si", 1.0, 0.3328, 0.0573], ["C", 0.1667, 0.5, 0.0718], ["C", 0.3333, 0.8333, 0.0718], ["C", 0.1667, 1.0, 0.0718], ["C", 0.3333, 0.3333, 0.0718], ["C", 0.5, 0.6667, 0.0718], ["C", 0.5, 0.1667, 0.0718], ["C", 0.6667, 0.5, 0.0718], ["C", 0.8333, 0.8333, 0.0718], ["C", 0.6667, 1.0, 0.0718], ["C", 0.8333, 0.3333, 0.0718], ["C", 0.0, 0.6667, 0.0718], ["C", 0.0, 0.1667, 0.0718], ["Si", 0.1667, 0.5, 0.1151], ["Si", 0.3333, 0.8333, 0.1151], ["Si", 0.1667, 1.0, 0.1151], ["Si", 0.3333, 0.3333, 0.1151], ["Si", 0.5, 0.6667, 0.1151], ["Si", 0.5, 0.1667, 0.1151], ["Si", 0.6667, 0.5, 0.1151], ["Si", 0.8333, 0.8333, 0.1151], ["Si", 0.6667, 1.0, 0.1151], ["Si", 0.8333, 0.3333, 0.1151], ["Si", 0.0, 0.6667, 0.1151], ["Si", 0.0, 0.1667, 0.1151], ["C", 0.1667, 0.6667, 0.1295], ["C", 0.3333, 0.0, 0.1295], ["C", 0.1667, 0.1667, 0.1295], ["C", 0.3333, 0.5, 0.1295], ["C", 0.5, 0.8333, 0.1295], ["C", 0.5, 0.3333, 0.1295], ["C", 0.6667, 0.6667, 0.1295], ["C", 0.8333, 0.0, 0.1295], ["C", 0.6667, 0.1667, 0.1295], ["C", 0.8333, 0.5, 0.1295], ["C", 0.0, 0.8333, 0.1295], ["C", 0.0, 0.3333, 0.1295], ["Si", 0.1667, 0.6667, 0.1727], ["Si", 0.3333, 0.0, 0.1727], ["Si", 0.1667, 0.1667, 0.1727], ["Si", 0.3333, 0.5, 0.1727], ["Si", 0.5, 0.8333, 0.1727], ["Si", 0.5, 0.3333, 0.1727], ["Si", 0.6667, 0.6667, 0.1727], ["Si", 0.8333, 0.0, 0.1727], ["Si", 0.6667, 0.1667, 0.1727], ["Si", 0.8333, 0.5, 0.1727], ["Si", 0.0, 0.8333, 0.1727], ["Si", 0.0, 0.3333, 0.1727], ["C", 1.0, 0.5, 0.187], ["C", 0.1667, 0.8333, 0.187], ["C", 0.0, 0.0, 0.187], ["C", 0.1667, 0.3333, 0.187], ["C", 0.3333, 0.6667, 0.187], ["C", 0.3333, 0.1667, 0.187], ["C", 0.5, 0.5, 0.187], ["C", 0.6667, 0.8333, 0.187], ["C", 0.5, 1.0, 0.187], ["C", 0.6667, 0.3333, 0.187], ["C", 0.8333, 0.6667, 0.187], ["C", 0.8333, 0.1667, 0.187], ["Si", 1.0, 0.5, 0.2302], ["Si", 0.1667, 0.8333, 0.2302], ["Si", 0.0, 0.0, 0.2302], ["Si", 0.1667, 0.3333, 0.2302], ["Si", 0.3333, 0.6667, 0.2302], ["Si", 0.3333, 0.1667, 0.2302], ["Si", 0.5, 0.5, 0.2302], ["Si", 0.6667, 0.8333, 0.2302], ["Si", 0.5, 1.0, 0.2302], ["Si", 0.6667, 0.3333, 0.2302], ["Si", 0.8333, 0.6667, 0.2302], ["Si", 0.8333, 0.1667, 0.2302], ["C", 0.1667, 0.6667, 0.2447], ["C", 0.3333, 0.0, 0.2447], ["C", 0.1667, 0.1667, 0.2447], ["C", 0.3333, 0.5, 0.2447], ["C", 0.5, 0.8333, 0.2447], ["C", 0.5, 0.3333, 0.2447], ["C", 0.6667, 0.6667, 0.2447], ["C", 0.8333, 0.0, 0.2447], ["C", 0.6667, 0.1667, 0.2447], ["C", 0.8333, 0.5, 0.2447], ["C", 0.0, 0.8333, 0.2447], ["C", 0.0, 0.3333, 0.2447], ["H", 0.1667, 0.6667, 0.2691], ["H", 0.3333, 0.0, 0.2691], ["H", 0.1667, 0.1667, 0.2691], ["H", 0.3333, 0.5, 0.2691], ["H", 0.5, 0.8333, 0.2691], ["H", 0.5, 0.3333, 0.2691], ["H", 0.6667, 0.6667, 0.2691], ["H", 0.8333, 0.0, 0.2691], ["H", 0.6667, 0.1667, 0.2691], ["H", 0.8333, 0.5, 0.2691], ["H", 0.0, 0.8333, 0.2691], ["H", 0.0, 0.3333, 0.2691], ["O", 0.7789, 0.1538, 0.7763], ["Zr", 0.6577, 0.1349, 0.8181], ["Zr", 0.9277, 0.3755, 0.8719], ["N", 0.6605, 0.3302, 0.9603], ["O", 0.1337, 0.4276, 0.8552], ["N", 0.6588, 0.8392, 0.6673], ["N", 0.4057, 0.6122, 0.84], ["O", 0.8564, 0.4347, 0.7829], ["Zr", 0.4127, 0.9937, 0.758], ["Zr", 0.1381, 0.6447, 0.9325], ["N", 0.1916, 0.2132, 0.9061], ["O", 0.0046, 0.5045, 0.9626], ["N", 0.6541, 0.3583, 0.6699], ["O", 0.8468, 0.1672, 0.8386], ["Zr", 0.133, 0.2322, 0.8609], ["Zr", 0.5155, 0.8012, 0.932], ["O", 0.6988, 0.5894, 0.7888], ["Zr", 0.0166, 0.3299, 0.6946], ["O", 0.8863, 0.9214, 0.9033], ["O", 0.5855, 0.1085, 0.7272], ["N", 0.021, 0.0074, 0.665], ["Nb", 0.5867, 0.5709, 0.752], ["O", 0.3698, 0.2008, 0.7173], ["N", 0.1888, 0.5141, 0.7842], ["Zr", 0.899, 0.0742, 0.7571], ["O", 0.4607, 0.3438, 0.9107], ["O", 0.6568, 0.8202, 0.9635], ["O", 0.5093, 0.9842, 0.9612], ["O", 0.4897, 0.0009, 0.6627], ["O", 0.299, 0.2609, 0.8363], ["Nb", 0.2843, 0.6218, 0.8727], ["O", 0.7596, 0.3068, 0.9013], ["Zr", 0.1996, 0.0345, 0.6921], ["N", 0.4802, 0.1166, 0.9017], ["O", 0.001, 0.6967, 0.7903], ["O", 0.6577, 0.4428, 0.7287], ["O", 0.4605, 0.1375, 0.8405], ["Nb", 0.3155, 0.1262, 0.9181], ["O", 0.1823, 0.8543, 0.6644], ["O", 0.8909, 0.387, 0.7235], ["N", 0.8445, 0.1678, 0.9594], ["O", 0.1934, 0.4961, 0.9132], ["Zr", 0.2179, 0.7294, 0.6989], ["Nb", 0.6643, 0.4947, 0.9408], ["O", 0.3301, 0.667, 0.9615], ["Zr", 0.8527, 0.868, 0.6915], ["O", 0.1644, 0.3439, 0.6641], ["Zr", 0.8281, 0.556, 0.8183], ["Zr", 0.6469, 0.0262, 0.6914], ["O", 0.0448, 0.5845, 0.89], ["O", 0.3403, 0.7956, 0.904], ["O", 0.9186, 0.7134, 0.8503], ["O", 0.4415, 0.8108, 0.7143], ["Zr", 0.778, 0.9995, 0.8688], ["O", 0.49, 0.5029, 0.6634], ["Zr", 0.2454, 0.4133, 0.7526], ["Nb", 0.4971, 0.3568, 0.693], ["N", 0.2816, 0.7703, 0.8454], ["Zr", 0.9844, 0.1261, 0.9336], ["N", 0.065, 0.2452, 0.7351], ["Nb", 0.3813, 0.2133, 0.8012], ["Nb", 0.9978, 0.8826, 0.8738], ["O", 0.1646, 0.3157, 0.9619], ["Zr", 0.6731, 0.1594, 0.9354], ["Zr", 0.4851, 0.6714, 0.6931], ["O", 0.399, 0.3746, 0.7773], ["O", 0.326, 0.1491, 0.9613], ["O", 0.4561, 0.6308, 0.9026], ["N", 0.8387, 0.6791, 0.6684], ["O", 0.7816, 0.9886, 0.7203], ["O", 0.2464, 0.7767, 0.7671], ["O", 0.3285, 0.6687, 0.6635], ["N", 0.2042, 0.9609, 0.8866], ["N", 0.2578, 0.0437, 0.7806], ["Zr", 0.0676, 0.8681, 0.762], ["O", 0.3464, 0.1985, 0.6618], ["O", 0.5132, 0.6696, 0.7819], ["Zr", 0.3301, 0.4297, 0.9287], ["O", 0.5817, 0.9883, 0.8542], ["O", 0.6833, 0.717, 0.7241], ["O", 0.2599, 0.9205, 0.7209], ["O", 0.1635, 0.8133, 0.9603], ["O", 0.6059, 0.489, 0.842], ["Zr", 0.7151, 0.2919, 0.7522], ["N", 0.0094, 0.5242, 0.6685], ["N", 0.5012, 0.5034, 0.9607], ["O", 0.1838, 0.5383, 0.7208], ["O", 0.7059, 0.8087, 0.843], ["N", 0.8327, 0.1799, 0.6686], ["N", 0.7685, 0.365, 0.8428], ["O", 0.939, 0.1975, 0.8919], ["O", 0.719, 0.5287, 0.9002], ["O", 0.006, 0.9982, 0.9632], ["O", 0.6637, 0.9809, 0.9099], ["Nb", 0.8697, 0.5448, 0.6932], ["O", 0.8191, 0.6486, 0.963], ["Zr", 0.3446, 0.7144, 0.802], ["Zr", 0.6071, 0.3351, 0.8753], ["Zr", 0.0491, 0.5621, 0.7608], ["N", 0.006, 0.6762, 0.7233], ["N", 0.4287, 0.4889, 0.7219], ["O", 0.9374, 0.9347, 0.7789], ["O", 0.5004, 0.9341, 0.7929], ["Nb", 0.3779, 0.9599, 0.8678], ["Nb", 0.5797, 0.638, 0.8245], ["N", 0.0003, 0.0219, 0.8491], ["O", 0.0259, 0.9539, 0.7226], ["N", 0.5493, 0.2084, 0.784]]}, "structure_after_r2scan": {"lattice_angstrom": [[9.228, 5.328, 0.0], [-9.228, 5.328, 0.0], [0.0, 0.0, 43.742]], "sites_fractional": [["Si", 0.0022, 0.5066, 0.6277], ["Si", 0.1686, 0.8399, 0.6262], ["Si", 0.0043, 0.0056, 0.6267], ["Si", 0.1668, 0.3378, 0.6266], ["Si", 0.3329, 0.6702, 0.6254], ["Si", 0.3362, 0.1758, 0.624], ["Si", 0.4998, 0.5038, 0.625], ["Si", 0.6664, 0.8385, 0.6274], ["Si", 0.4983, 0.004, 0.6255], ["Si", 0.6653, 0.3385, 0.6293], ["Si", 0.8341, 0.6714, 0.6281], ["Si", 0.834, 0.1725, 0.6287], ["C", 0.1674, 0.672, 0.6125], ["C", 0.3331, 0.0058, 0.6116], ["C", 0.168, 0.1727, 0.6115], ["C", 0.3333, 0.5037, 0.6118], ["C", 0.4998, 0.8367, 0.6119], ["C", 0.5034, 0.3398, 0.6115], ["C", 0.6676, 0.6713, 0.6129], ["C", 0.8347, 0.005, 0.6132], ["C", 0.667, 0.1722, 0.6133], ["C", 0.8335, 0.5035, 0.6138], ["C", 0.0005, 0.836, 0.6124], ["C", 0.0002, 0.3386, 0.613], ["Si", 0.1663, 0.6673, 0.569], ["Si", 0.333, 0.0007, 0.5686], ["Si", 0.1664, 0.1676, 0.5687], ["Si", 0.3331, 0.5003, 0.5687], ["Si", 0.5004, 0.8338, 0.5689], ["Si", 0.5013, 0.3344, 0.5686], ["Si", 0.6673, 0.6677, 0.5693], ["Si", 0.8333, 0.0009, 0.5697], ["Si", 0.6672, 0.1683, 0.5697], ["Si", 0.833, 0.5, 0.5698], ["Si", 0.9997, 0.8332, 0.5692], ["Si", 0.9994, 0.3339, 0.5695], ["C", 0.1667, 0.5, 0.5547], ["C", 0.3333, 0.8333, 0.5547], ["C", 0.1667, 1.0, 0.5547], ["C", 0.3333, 0.3333, 0.5547], ["C", 0.5, 0.6667, 0.5547], ["C", 0.5, 0.1667, 0.5547], ["C", 0.6667, 0.5, 0.5547], ["C", 0.8333, 0.8333, 0.5547], ["C", 0.6667, 1.0, 0.5547], ["C", 0.8333, 0.3333, 0.5547], ["C", 0.0, 0.6667, 0.5547], ["C", 0.0, 0.1667, 0.5547], ["Si", 0.1667, 0.5, 0.5114], ["Si", 0.3333, 0.8333, 0.5114], ["Si", 0.1667, 1.0, 0.5114], ["Si", 0.3333, 0.3333, 0.5114], ["Si", 0.5, 0.6667, 0.5114], ["Si", 0.5, 0.1667, 0.5114], ["Si", 0.6667, 0.5, 0.5114], ["Si", 0.8333, 0.8333, 0.5114], ["Si", 0.6667, 1.0, 0.5114], ["Si", 0.8333, 0.3333, 0.5114], ["Si", 0.0, 0.6667, 0.5114], ["Si", 0.0, 0.1667, 0.5114], ["C", 0.1667, 0.6667, 0.497], ["C", 0.3333, 0.0, 0.497], ["C", 0.1667, 0.1667, 0.497], ["C", 0.3333, 0.5, 0.497], ["C", 0.5, 0.8333, 0.497], ["C", 0.5, 0.3333, 0.497], ["C", 0.6667, 0.6667, 0.497], ["C", 0.8333, 0.0, 0.497], ["C", 0.6667, 0.1667, 0.497], ["C", 0.8333, 0.5, 0.497], ["C", 0.0, 0.8333, 0.497], ["C", 0.0, 0.3333, 0.497], ["Si", 0.1667, 0.6667, 0.4538], ["Si", 0.3333, 0.0, 0.4538], ["Si", 0.1667, 0.1667, 0.4538], ["Si", 0.3333, 0.5, 0.4538], ["Si", 0.5, 0.8333, 0.4538], ["Si", 0.5, 0.3333, 0.4538], ["Si", 0.6667, 0.6667, 0.4538], ["Si", 0.8333, 0.0, 0.4538], ["Si", 0.6667, 0.1667, 0.4538], ["Si", 0.8333, 0.5, 0.4538], ["Si", 0.0, 0.8333, 0.4538], ["Si", 0.0, 0.3333, 0.4538], ["C", 1.0, 0.5, 0.4395], ["C", 0.1667, 0.8333, 0.4395], ["C", 0.0, 0.0, 0.4395], ["C", 0.1667, 0.3333, 0.4395], ["C", 0.3333, 0.6667, 0.4395], ["C", 0.3333, 0.1667, 0.4395], ["C", 0.5, 0.5, 0.4395], ["C", 0.6667, 0.8333, 0.4395], ["C", 0.5, 1.0, 0.4395], ["C", 0.6667, 0.3333, 0.4395], ["C", 0.8333, 0.6667, 0.4395], ["C", 0.8333, 0.1667, 0.4395], ["Si", 1.0, 0.5, 0.3963], ["Si", 0.1667, 0.8333, 0.3963], ["Si", 0.0, 0.0, 0.3963], ["Si", 0.1667, 0.3333, 0.3963], ["Si", 0.3333, 0.6667, 0.3963], ["Si", 0.3333, 0.1667, 0.3963], ["Si", 0.5, 0.5, 0.3963], ["Si", 0.6667, 0.8333, 0.3963], ["Si", 0.5, 1.0, 0.3963], ["Si", 0.6667, 0.3333, 0.3963], ["Si", 0.8333, 0.6667, 0.3963], ["Si", 0.8333, 0.1667, 0.3963], ["C", 0.1667, 0.6667, 0.3818], ["C", 0.3333, 0.0, 0.3818], ["C", 0.1667, 0.1667, 0.3818], ["C", 0.3333, 0.5, 0.3818], ["C", 0.5, 0.8333, 0.3818], ["C", 0.5, 0.3333, 0.3818], ["C", 0.6667, 0.6667, 0.3818], ["C", 0.8333, 0.0, 0.3818], ["C", 0.6667, 0.1667, 0.3818], ["C", 0.8333, 0.5, 0.3818], ["C", 0.0, 0.8333, 0.3818], ["C", 0.0, 0.3333, 0.3818], ["H", 0.1667, 0.6667, 0.3574], ["H", 0.3333, 0.0, 0.3574], ["H", 0.1667, 0.1667, 0.3574], ["H", 0.3333, 0.5, 0.3574], ["H", 0.5, 0.8333, 0.3574], ["H", 0.5, 0.3333, 0.3574], ["H", 0.6667, 0.6667, 0.3574], ["H", 0.8333, 0.0, 0.3574], ["H", 0.6667, 0.1667, 0.3574], ["H", 0.8333, 0.5, 0.3574], ["H", 0.0, 0.8333, 0.3574], ["H", 0.0, 0.3333, 0.3574], ["Si", 0.9988, 0.4953, 0.0001], ["Si", 0.1649, 0.8265, 0.9979], ["Si", 0.9991, 0.9935, 0.0005], ["Si", 0.164, 0.3262, 0.9999], ["Si", 0.3309, 0.6623, 0.0], ["Si", 0.3311, 0.1599, 0.9997], ["Si", 0.4987, 0.4972, 0.0], ["Si", 0.6663, 0.8279, 0.0008], ["Si", 0.4991, 0.9918, 0.9994], ["Si", 0.6642, 0.3283, 0.0], ["Si", 0.8314, 0.6612, 0.0007], ["Si", 0.8353, 0.1627, 0.999], ["C", 0.1656, 0.6628, 0.0142], ["C", 0.3323, 0.994, 0.013], ["C", 0.1662, 0.1617, 0.0143], ["C", 0.3306, 0.4954, 0.0136], ["C", 0.4983, 0.8276, 0.0145], ["C", 0.497, 0.3285, 0.014], ["C", 0.666, 0.6623, 0.015], ["C", 0.8331, 0.9958, 0.0143], ["C", 0.6656, 0.1613, 0.0134], ["C", 0.832, 0.4949, 0.0144], ["C", 0.9999, 0.8277, 0.0136], ["C", 0.9998, 0.3295, 0.0141], ["Si", 0.1666, 0.6663, 0.0573], ["Si", 0.333, 0.9986, 0.0569], ["Si", 0.1667, 0.166, 0.0575], ["Si", 0.3326, 0.4992, 0.0573], ["Si", 0.4994, 0.8324, 0.0576], ["Si", 0.4992, 0.3324, 0.0573], ["Si", 0.6665, 0.6659, 0.0577], ["Si", 0.8332, 0.9995, 0.0574], ["Si", 0.6665, 0.1657, 0.0571], ["Si", 0.8331, 0.499, 0.0575], ["Si", 0.0001, 0.8321, 0.0572], ["Si", 0.9999, 0.3326, 0.0573], ["C", 0.1667, 0.5, 0.0718], ["C", 0.3333, 0.8333, 0.0718], ["C", 0.1667, 1.0, 0.0718], ["C", 0.3333, 0.3333, 0.0718], ["C", 0.5, 0.6667, 0.0718], ["C", 0.5, 0.1667, 0.0718], ["C", 0.6667, 0.5, 0.0718], ["C", 0.8333, 0.8333, 0.0718], ["C", 0.6667, 1.0, 0.0718], ["C", 0.8333, 0.3333, 0.0718], ["C", 0.0, 0.6667, 0.0718], ["C", 0.0, 0.1667, 0.0718], ["Si", 0.1667, 0.5, 0.1151], ["Si", 0.3333, 0.8333, 0.1151], ["Si", 0.1667, 1.0, 0.1151], ["Si", 0.3333, 0.3333, 0.1151], ["Si", 0.5, 0.6667, 0.1151], ["Si", 0.5, 0.1667, 0.1151], ["Si", 0.6667, 0.5, 0.1151], ["Si", 0.8333, 0.8333, 0.1151], ["Si", 0.6667, 1.0, 0.1151], ["Si", 0.8333, 0.3333, 0.1151], ["Si", 0.0, 0.6667, 0.1151], ["Si", 0.0, 0.1667, 0.1151], ["C", 0.1667, 0.6667, 0.1295], ["C", 0.3333, 0.0, 0.1295], ["C", 0.1667, 0.1667, 0.1295], ["C", 0.3333, 0.5, 0.1295], ["C", 0.5, 0.8333, 0.1295], ["C", 0.5, 0.3333, 0.1295], ["C", 0.6667, 0.6667, 0.1295], ["C", 0.8333, 0.0, 0.1295], ["C", 0.6667, 0.1667, 0.1295], ["C", 0.8333, 0.5, 0.1295], ["C", 0.0, 0.8333, 0.1295], ["C", 0.0, 0.3333, 0.1295], ["Si", 0.1667, 0.6667, 0.1727], ["Si", 0.3333, 0.0, 0.1727], ["Si", 0.1667, 0.1667, 0.1727], ["Si", 0.3333, 0.5, 0.1727], ["Si", 0.5, 0.8333, 0.1727], ["Si", 0.5, 0.3333, 0.1727], ["Si", 0.6667, 0.6667, 0.1727], ["Si", 0.8333, 0.0, 0.1727], ["Si", 0.6667, 0.1667, 0.1727], ["Si", 0.8333, 0.5, 0.1727], ["Si", 0.0, 0.8333, 0.1727], ["Si", 0.0, 0.3333, 0.1727], ["C", 1.0, 0.5, 0.187], ["C", 0.1667, 0.8333, 0.187], ["C", 0.0, 0.0, 0.187], ["C", 0.1667, 0.3333, 0.187], ["C", 0.3333, 0.6667, 0.187], ["C", 0.3333, 0.1667, 0.187], ["C", 0.5, 0.5, 0.187], ["C", 0.6667, 0.8333, 0.187], ["C", 0.5, 1.0, 0.187], ["C", 0.6667, 0.3333, 0.187], ["C", 0.8333, 0.6667, 0.187], ["C", 0.8333, 0.1667, 0.187], ["Si", 1.0, 0.5, 0.2302], ["Si", 0.1667, 0.8333, 0.2302], ["Si", 0.0, 0.0, 0.2302], ["Si", 0.1667, 0.3333, 0.2302], ["Si", 0.3333, 0.6667, 0.2302], ["Si", 0.3333, 0.1667, 0.2302], ["Si", 0.5, 0.5, 0.2302], ["Si", 0.6667, 0.8333, 0.2302], ["Si", 0.5, 1.0, 0.2302], ["Si", 0.6667, 0.3333, 0.2302], ["Si", 0.8333, 0.6667, 0.2302], ["Si", 0.8333, 0.1667, 0.2302], ["C", 0.1667, 0.6667, 0.2447], ["C", 0.3333, 0.0, 0.2447], ["C", 0.1667, 0.1667, 0.2447], ["C", 0.3333, 0.5, 0.2447], ["C", 0.5, 0.8333, 0.2447], ["C", 0.5, 0.3333, 0.2447], ["C", 0.6667, 0.6667, 0.2447], ["C", 0.8333, 0.0, 0.2447], ["C", 0.6667, 0.1667, 0.2447], ["C", 0.8333, 0.5, 0.2447], ["C", 0.0, 0.8333, 0.2447], ["C", 0.0, 0.3333, 0.2447], ["H", 0.1667, 0.6667, 0.2691], ["H", 0.3333, 0.0, 0.2691], ["H", 0.1667, 0.1667, 0.2691], ["H", 0.3333, 0.5, 0.2691], ["H", 0.5, 0.8333, 0.2691], ["H", 0.5, 0.3333, 0.2691], ["H", 0.6667, 0.6667, 0.2691], ["H", 0.8333, 0.0, 0.2691], ["H", 0.6667, 0.1667, 0.2691], ["H", 0.8333, 0.5, 0.2691], ["H", 0.0, 0.8333, 0.2691], ["H", 0.0, 0.3333, 0.2691], ["O", 0.7762, 0.144, 0.7763], ["Zr", 0.6578, 0.1267, 0.8186], ["Zr", 0.9261, 0.3708, 0.8731], ["N", 0.6606, 0.3289, 0.9603], ["O", 0.1306, 0.4216, 0.8557], ["N", 0.6608, 0.8383, 0.6674], ["N", 0.4035, 0.6028, 0.8404], ["O", 0.8578, 0.4252, 0.7829], ["Zr", 0.4117, 0.9865, 0.7584], ["Zr", 0.1383, 0.6434, 0.933], ["N", 0.1902, 0.2087, 0.9062], ["O", 0.0057, 0.5022, 0.9627], ["N", 0.6538, 0.3553, 0.6696], ["O", 0.8466, 0.1565, 0.8383], ["Zr", 0.1292, 0.2235, 0.8607], ["Zr", 0.5155, 0.7968, 0.9324], ["O", 0.6972, 0.583, 0.7888], ["Zr", 0.0167, 0.3255, 0.6944], ["O", 0.8794, 0.9109, 0.9033], ["O", 0.583, 0.1014, 0.7275], ["N", 0.0209, 0.0041, 0.6653], ["Nb", 0.586, 0.5627, 0.7518], ["O", 0.3649, 0.2006, 0.7173], ["N", 0.1867, 0.5064, 0.7843], ["Zr", 0.8987, 0.067, 0.7573], ["O", 0.4571, 0.3366, 0.9104], ["O", 0.6567, 0.8188, 0.9637], ["O", 0.5075, 0.9816, 0.9614], ["O", 0.4923, 0.9994, 0.6626], ["O", 0.2943, 0.2514, 0.8361], ["Nb", 0.2844, 0.6154, 0.8727], ["O", 0.754, 0.2986, 0.9015], ["Zr", 0.1994, 0.0316, 0.6923], ["N", 0.4753, 0.1098, 0.9018], ["O", 0.9966, 0.687, 0.7892], ["O", 0.6516, 0.4344, 0.7292], ["O", 0.4553, 0.1262, 0.8405], ["Nb", 0.3112, 0.1187, 0.9184], ["O", 0.1839, 0.852, 0.6644], ["O", 0.885, 0.3809, 0.7224], ["N", 0.8433, 0.164, 0.9597], ["O", 0.1934, 0.4932, 0.9129], ["Zr", 0.218, 0.7257, 0.6987], ["Nb", 0.6633, 0.4916, 0.9407], ["O", 0.3296, 0.6643, 0.9615], ["Zr", 0.8527, 0.8642, 0.6917], ["O", 0.1641, 0.3418, 0.664], ["Zr", 0.8252, 0.546, 0.8179], ["Zr", 0.6476, 0.0245, 0.6912], ["O", 0.0383, 0.5782, 0.8912], ["O", 0.3412, 0.7904, 0.9035], ["O", 0.9157, 0.7034, 0.8495], ["O", 0.4401, 0.8052, 0.7141], ["Zr", 0.775, 0.9903, 0.869], ["O", 0.4909, 0.5004, 0.6633], ["Zr", 0.2446, 0.4074, 0.7525], ["Nb", 0.4971, 0.353, 0.6927], ["N", 0.2782, 0.7622, 0.8454], ["Zr", 0.9807, 0.1205, 0.934], ["N", 0.0626, 0.2425, 0.7352], ["Nb", 0.3813, 0.2068, 0.8013], ["Nb", 0.9911, 0.8712, 0.8739], ["O", 0.1612, 0.3128, 0.9619], ["Zr", 0.6715, 0.1552, 0.9363], ["Zr", 0.486, 0.6686, 0.6927], ["O", 0.3975, 0.3681, 0.777], ["O", 0.3242, 0.148, 0.9615], ["O", 0.4561, 0.6252, 0.9033], ["N", 0.8369, 0.6757, 0.6682], ["O", 0.7809, 0.9853, 0.7204], ["O", 0.2441, 0.769, 0.7672], ["O", 0.3292, 0.6661, 0.6634], ["N", 0.1991, 0.9515, 0.8868], ["N", 0.258, 0.037, 0.7807], ["Zr", 0.0673, 0.8621, 0.762], ["O", 0.3472, 0.1937, 0.6618], ["O", 0.5121, 0.6629, 0.7826], ["Zr", 0.3274, 0.4239, 0.9291], ["O", 0.5805, 0.9805, 0.8545], ["O", 0.6877, 0.712, 0.7247], ["O", 0.2598, 0.9171, 0.7211], ["O", 0.164, 0.8128, 0.9603], ["O", 0.6016, 0.4753, 0.8409], ["Zr", 0.7151, 0.2834, 0.7526], ["N", 0.0105, 0.5209, 0.6682], ["N", 0.5009, 0.4997, 0.9605], ["O", 0.1824, 0.5331, 0.7208], ["O", 0.7039, 0.7978, 0.8435], ["N", 0.8323, 0.1777, 0.6684], ["N", 0.7681, 0.3563, 0.8431], ["O", 0.9377, 0.1904, 0.8918], ["O", 0.715, 0.5223, 0.8997], ["O", 0.0034, 0.9946, 0.9632], ["O", 0.6631, 0.9776, 0.9104], ["Nb", 0.871, 0.5419, 0.6925], ["O", 0.8165, 0.6449, 0.963], ["Zr", 0.3443, 0.7077, 0.802], ["Zr", 0.6034, 0.3286, 0.8755], ["Zr", 0.0487, 0.5548, 0.7606], ["N", 0.0065, 0.6715, 0.7227], ["N", 0.4293, 0.488, 0.7216], ["O", 0.9379, 0.9287, 0.7793], ["O", 0.4987, 0.9263, 0.793], ["Nb", 0.3723, 0.9514, 0.8683], ["Nb", 0.5777, 0.629, 0.8244], ["N", 0.9954, 0.0112, 0.8492], ["O", 0.0254, 0.9514, 0.723], ["N", 0.5499, 0.2035, 0.7843]]}, "definitions": "The barrier for holes is the channel's valence edge less the insulator's, and that for electrons is the insulator's conduction edge less the channel's. By our own rule, the glass's valence edge passes over one filled level for every 20 anions, which in oxides usually puts it 0.2 to 0.7 eV under the highest, and with nitrogen can put it further. Its conduction edge passes over up to as many empty levels that are spread over fewer than ten atoms.", "run_times": ["r²SCAN and HSE06 on the channel's crystal (8 atoms): 8 s on 16 vCPUs (Intel Xeon).", "melt, quench and vibrations of the glass with PET-MAD, 6 runs (106 atoms): 2,060 to 2,138 s each on 4 vCPUs (AMD EPYC).", "r²SCAN relaxation of the glass in the DFT code, 6 runs (106 atoms): 208 to 1,317 s each on 16 vCPUs (AMD EPYC, Intel Xeon).", "levels of the glass in the DFT code, once with HSE06 and twice with dielectric-dependent PBE0, 6 runs (106 atoms): 224 to 548 s each on 16 vCPUs (AMD EPYC, Intel Xeon).", "melt and quench of the insulator on the channel with PET-MAD, 10 runs (276 atoms): 1,220 to 1,739 s each on 16 vCPUs (AMD EPYC).", "r²SCAN relaxation of the stack in the DFT code, 10 runs (372 atoms): 211 to 527 s each on 16 vCPUs (AMD EPYC, Intel Xeon)."]}